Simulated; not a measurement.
{"formula": "YCu10Zn2", "space_group": "Fmmm", "property": "Bader charges", "method": {"name": "r²SCAN, with Bader's analysis of the density", "program": "our DFT code", "known_error": "In our tests on over 100 crystals, our DFT code's and VASP's mean charges of an element differed by 0.01 e in the median, and by about 0.3 e at most, in perchlorates, where our DFT code's match a calculation with all the electrons."}, "notes": ["Sites are numbered by element in the order of the structure's list, and are given only where an element's atoms differ by 0.05 e or more.", "A Bader charge is not an oxidation state: in a salt it's usually smaller, and in an alloy it also counts how the atoms share the space.", "Our own script averages the atoms' charges, and gives any maximum of the density on a bond between two like atoms of a non-metal or metalloid to those atoms.", "Electrons between the atoms, as in an electride, count as an atom's unless the density has a maximum there."], "values": {"mean_charges_e": {"Y": 1.77, "Cu": -0.17, "Zn": -0.01}, "charges_of_unlike_sites_e": {"Cu1": -0.18, "Cu2": -0.25, "Cu3": -0.1}, "mean_basin_volumes_Å3": {"Y": 14.7, "Cu": 13.2, "Zn": 12.7}}, "structure": {"cell": {"a": 4.813, "b": 11.83, "c": 12.077}, "sites": [["Y", "4a", 0, 0, 0], ["Cu", "8e", 0.25, 0.25, 0], ["Cu", "16m", 0, 0.1121, 0.3898], ["Cu", "16m", 0, 0.1807, 0.1756], ["Zn", "8d", 0.25, 0, 0.25]], "relaxed_in": "r²SCAN", "starting_structure": "a calculated one from the Alexandria database"}, "ground_state": {"method": "r²SCAN", "program": "our DFT code", "energy_above_hull_meV_per_atom": 31, "magnetic_order": "none"}, "run_times": {"this_property": ["Our DFT code, r²SCAN single point with Bader charges (13 atoms, 500 k-points): 31 s on 16 vCPUs (Intel Xeon)."]}}